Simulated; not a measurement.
{"formula": "YTe3", "space_group": "Cmcm", "property": "electric field gradients and quadrupole couplings", "method": {"name": "r²SCAN+rVV10", "program": "dft", "known_error": "In our tests on 74 crystals, 83 quadrupole couplings of various elements lay typically 10% from the measured ones, and within 25% four times in five, though small ones can be far off."}, "notes": ["The gradients are for atoms at rest. Vzz is the tensor's principal value of largest size. A site's number counts its element's sites in the structure's order.", "Spin–orbit coupling is left out, which can move the gradients at and beside Te. In our tests it moved some heavy elements' by next to nothing, and Bi's in Bi₂Se₃ by over half."], "caution": "Some of these results are doubtful; see the notes after them.", "structure": {"cell": {"a": 4.272, "b": 25.743, "c": 4.363}, "sites": [["Y", "4c", 0, 0.1702, 0.25], ["Te", "4c", 0, 0.2942, 0.25], ["Te", "4c", 0, 0.5726, 0.25], ["Te", "4c", 0, 0.9272, 0.25]], "relaxed_in": "r²SCAN+rVV10", "starting_structure": "a calculated one from the Materials Project"}, "values": {"sites": {"Y": {"Vzz_1e21_V_per_m2": -0.53, "asymmetry": 0.35}, "Te1": {"Vzz_1e21_V_per_m2": -5.71, "asymmetry": 0.37, "Vzz_axis": "along b (towards a neighbouring Y)"}, "Te2": {"Vzz_1e21_V_per_m2": -59.4, "asymmetry": 0.11, "Vzz_axis": "along b"}, "Te3": {"Vzz_1e21_V_per_m2": -60.1, "asymmetry": 0.0, "Vzz_axis": "along b"}}}, "ground_state": {"method": "r²SCAN+rVV10", "program": "dft", "energy_above_hull_meV_per_atom": 0, "magnetic_order": "none"}, "notes_on_the_results": {"notes": ["By Löwdin's projections, Te1's p orbital along the axis of Vzz holds 1.56 electrons, and the two across it 1.53 each on average; Te2's p orbital along the axis of Vzz holds 1.69 electrons, and the two across it 1.22 each on average; Te3's p orbital along the axis of Vzz holds 1.70 electrons, and the two across it 1.22 each on average. These counts move charge from anions to cations, so they compare only between sites with like neighbours, and to about 0.03 electron. They can explain a change of tens of percent in a gradient, but no smaller one.", "At Y, a coarser mesh of k-points may change the gradient by up to a quarter, or by 0.04 × 10²¹ V/m² where it is small."]}, "run_times": {"this_property": ["r²SCAN+rVV10 single point with electric field gradients, 2 runs (8 atoms): 9 s (810 k-points) and 19 s (1,760 k-points) on 16 vCPUs (AMD EPYC).", "r²SCAN+rVV10 single point (8 atoms, 480 k-points): 19 s on 16 vCPUs (Intel Xeon).", "Together these used 13 vCPU-minutes."]}}